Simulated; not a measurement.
{"fragment": "AlCpI2", "formula": "AlC5H5I2", "abbreviations": {"Cp": "cyclopentadienyl, C5H5"}, "face": "θ-CuAl₂(001)", "about": "Part of a network of reactions for the thermal atomic layer deposition of CuAl2 on itself. The slab was cut from the crystal at rev-vdW-DF2's lattice (a = 6.044, c = 4.870 Å), and is 7.1 Å thick, with its lowest 55% of atoms held and Al outermost. In rev-vdW-DF2 it had the lowest surface energy of 29 endings of 9 low-index faces that aren't polar, each in its smallest cell, at chemical potentials midway between those of the film's equilibria with its two neighbouring solids. In rev-vdW-DF2's tests of this slab with Cl, CO and an adatom, a finer k-mesh than the energies' moved an energy of adsorption by up to 0.07 eV (5.8%), a wider cell (where the site was the same) by 0.02 eV (1.8%), and more held layers by 0.10 eV (8.0%), where the percentages are of those energies' mean size. The film is taken to be this form of the crystal, though it may grow in another, or be amorphous.", "method": "Plane-wave PAW DFT. rev-vdW-DF2 made the structures and vibrations, from starts that learned potentials proposed, and r²SCAN+rVV10, optB88-vdW and RPBE are single points on those structures. optB88-vdW is close kin to rev-vdW-DF2, so their agreement shows little, and RPBE has no dispersion, so it binds large fragments too weakly. A star marks what is adsorbed. Each fragment is alone in its cell on a clean face, where a film that grows is crowded and rough. Energies are electronic, with no zero-point energy unless they say so. The slab is Al64Cu24, with its lowest 48 atoms held, in a cell of 1.46 nm² by 25 Å, with a dipole correction. Its k-mesh is 3×3 for structures and 3×3 for energies, which are extrapolated from a Gaussian smearing of 0.2 eV. Each energy had a search for lower electronic states. rev-vdW-DF2's also tested for a magnet, and the other methods have spin only where it found one. Free molecules and solids were relaxed in rev-vdW-DF2 too, in cells and meshes of their own, and each method has one cutoff for them and the slab. Atoms count as bonded within 1.22 times the sum of their covalent radii plus 0.1 Å, and hollows of different stacking aren't told apart. Wavenumbers are with the slab held still, so by the reduced mass the stretch of a bond to one of its atoms is too low, by up to about half where that atom is much the lighter.", "search": "The learned potential PET-MAD relaxed 64 starts, which were made by docking it at random sites. It then tried 32 changes to the lowest. Another learned potential relaxed 96 more starts. DFT relaxed 6 of the proposed structures.", "known_errors": ["Against 9 binding energies of H, O and small molecules on Ru, Rh and Ir, derived from measurements, the mean absolute error was 0.33 eV (29% of the mean size) in rev-vdW-DF2, 0.49 (43%) in r²SCAN+rVV10, 0.33 (29%) in optB88-vdW and 0.29 (25%) in RPBE. In rev-vdW-DF2, all of them were too strong. RPBE's error is mostly that of NH₃ and two alkanes, which it binds too weakly or not at all. In rev-vdW-DF2, 7 differences between them of over 0.2 eV (0.61 on average) were 25% off, and 100% had the right sign. So rev-vdW-DF2 missed our pass mark (0.2 eV and 25%, with differences under 50% off and 85% right in sign). Trends between faces are barely tested. No measured case had a halogen, a precursor or a large ligand, or was on Mo or a compound.", "In all 26 whole reactions that were checked against tabulated enthalpies (of metal halides, carbonyls and RuO₄), all four methods put the way from the gaseous precursor to the film too far uphill, by a mean 1.6 to 1.9 eV a molecule (47% to 57% of the mean size). Their spread doesn't show this error, and how it's shared among the steps is unknown.", "A random 75 early fragments were searched again, about three times as hard and from another seed. In rev-vdW-DF2 that found a state over 0.1 eV lower (3% of a mean formation energy) in 6 of them, by at most 0.8 eV. The larger ones among them had had about 50 to 65 starts on PET-MAD, where later ones have 112."], "first_starts_that_became_something_else_on_PET-MAD": {"Al(Cp)* + 2 I*": 8, "AlCpI* + I*": 7}, "adsorption_energy_eV": {"reaction": "AlCpI2(g) → AlCpI2*", "rev-vdW-DF2": -2.13, "r²SCAN+rVV10": -1.98, "optB88-vdW": -2.27, "RPBE": -1.04, "range": "1.23 eV, 66% of their mean size (0.29 eV without RPBE)", "signs": "agree"}, "formation_energy_eV": {"reaction": "Al(solid) + 5 CH4(g) + 2 HI(g) → AlCpI2* + 8.5 H2(g)", "rev-vdW-DF2": 1.75, "r²SCAN+rVV10": 2.47, "optB88-vdW": 1.42, "RPBE": 3.58, "range": "2.16 eV, 94% of their mean size (1.05 eV without RPBE)", "signs": "agree"}, "desorption": {"about": "Whole, by detailed balance with an ideal gas, assuming that every collision sticks with no barrier, on 15 sites a nm². It may react sooner. The adsorbate's atoms vibrate harmonically on a rigid slab, with imaginary modes and those under 50 cm⁻¹ raised to that, which understates the entropy of what is loosely bound.", "°C": [200, 300, 400], "rev-vdW-DF2_zero_point_change_on_adsorbing_eV": -0.02, "free_energy_of_adsorption_at_10_Pa_eV": {"rev-vdW-DF2": [-0.82, -0.55, -0.29], "r²SCAN+rVV10": [-0.66, -0.4, -0.14], "optB88-vdW": [-0.95, -0.69, -0.43], "RPBE": [0.27, 0.54, 0.79]}, "log10_rate_constant_per_s": {"rev-vdW-DF2": [-5.0, -1.3, 1.4], "r²SCAN+rVV10": [-3.4, 0.1, 2.5], "optB88-vdW": [-6.5, -2.4, 0.4], "RPBE": [6.5, 8.3, 9.5], "range": [13.0, 10.7, 9.1], "range_without_RPBE": [3.1, 2.5, 2.1]}}, "in_rev-vdW-DF2": {"bonded": "Al to 1 Al; I to 1 Al (×2)", "bonds_to_the_slab_Å": {"Al1–Al(s)": [2.58], "I12–Al(s)": [2.73], "I13–Al(s)": [2.7]}, "own_bonds_Å": {"Al1–C2": 2.15, "Al1–C4": 2.3, "C2–C4": 1.43, "Al1–C6": 2.48, "C4–C6": 1.41, "Al1–C8": 2.45, "C6–C8": 1.42, "Al1–C10": 2.25, "C2–C10": 1.44, "C8–C10": 1.42, "Al1–I12": 3.0, "Al1–I13": 3.12}, "bader_charge_e": -1.22, "bader_charges_e": {"Al1": 0.98, "C2": -0.32, "C4": -0.2, "C6": -0.13, "C8": -0.15, "C10": -0.23, "I12": -0.72, "I13": -0.71}, "work_function_eV": {"clean": 4.06, "with_it": 4.13}, "largest_move_of_a_slab_atom_Å": 0.38, "wavenumbers_cm-1": "22 32 33 46 50 58 67 81 85 103 115 156 178 212 438 583 592 768 776 801 833 838 868 880 1001 1002 1053 1054 1116 1244 1338 1348 1416 1425 3107 3119 3135 3149 3155", "poses_and_their_eV_above_it_on_the_structures_mesh": [["Al to 1 Al; I to 1 Al (×2)", 0.0], ["Al to 1 Al; C to 1 Al (×2); I to 1 Al (×2)", 0.06], ["Al to 2 Al; C to 1 Al (×2); I to 1 Al (×2)", 0.47]], "structure_Å": "Al1 0.00 0.00 2.77; C2 0.38 -0.30 4.87; H3 -0.22 0.28 5.56; C4 1.67 0.05 4.36; H5 2.19 0.98 4.54; C6 2.13 -1.02 3.55; H7 3.06 -1.04 2.98; C8 1.13 -2.03 3.54; H9 1.17 -2.96 2.97; C10 0.06 -1.60 4.36; H11 -0.86 -2.15 4.56; I12 -3.00 -0.06 2.90; I13 -0.16 3.11 2.96; Al(s) 0.45 0.29 0.25; Al(s) -2.55 -0.55 0.25; Al(s) -0.44 3.38 0.29"}, "run_times": ["a search for a fragment's poses with the learned potential PET-MAD (101 atoms): 399 s on 16 vCPUs (AMD EPYC).", "relaxations with a learned potential, and not DFT (101 atoms): 24 s on one shared H100.", "rev-vdW-DF2 relaxation of a slab, 7 runs (88 to 101 atoms): 45 to 605 s each on 16 vCPUs (AMD EPYC, Intel Xeon).", "rev-vdW-DF2 single point on a slab, with a search for lower electronic states, 4 runs (88 to 101 atoms): 29 to 314 s each on 16 vCPUs (AMD EPYC).", "r²SCAN+rVV10 single point on a slab, with a search for lower electronic states, 2 runs (88 to 101 atoms): 112 to 169 s each on 16 vCPUs (AMD EPYC).", "optB88-vdW single point on a slab, with a search for lower electronic states, 2 runs (88 to 101 atoms): 32 to 47 s each on 16 vCPUs (AMD EPYC).", "RPBE single point on a slab, with a search for lower electronic states, 2 runs (88 to 101 atoms): 34 to 47 s each on 16 vCPUs (AMD EPYC).", "rev-vdW-DF2 force constants of an adsorbate by finite differences in the DFT code, 3 runs (101 atoms): 517 to 879 s each on 16 vCPUs (AMD EPYC)."]}